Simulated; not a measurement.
{"material": "amorphous SiO₂/largely crystalline HfO₂ with an oxide layer of 75% V and 25% Ta", "family": "dipole layers between amorphous silica and largely crystalline hafnia", "design": {"dopant": "Ta", "codopant": "V", "share": 75}, "added_cations_1e14_per_cm2": {"Ta": 1.81, "V": 5.44}, "method": "Learned potentials made this structure. NEP89 quenched the two films, and PET-MAD relaxed them, and then, with every mass set to 25 u, melted the middle of the stack at 5000 K, held it at 3200 K for 4.5 ps, cooled it to 1400 K in 9 ps and then to 100 K, and relaxed it. r²SCAN at 500 eV (PAW, Γ point, dipole correction) then relaxed it for up to 12 steps, towards 0.12 eV/Å. Atoms tagged 0 stayed where the potentials put them, and those tagged 2 moved as one body. The undoped stacks' and crystalline oxides' values were calculated beforehand in the DFT code, with the same PAW files. A threshold shift is the vacuum step of a blank, which is the same stack with a layer of HfO₂, less this stack's.", "check_against_measurements": "This method missed its check: for six elements, differences between mean shifts were 0.32 V off, where 0.25 was allowed and predicting no change gives 0.44. That supports a large change's direction, and not its size. The other quantities are unchecked. No measured shift was compared for V.", "limits": "There is no silicon channel, gate metal or fixed charge, and the layer was put at the interface by hand. The potentials have no explicit long-range electrostatics. PET-MAD's energies favour large dipoles more than r²SCAN's do, so it probably exaggerates differences between layers. The slab's free faces can set its gap. The melt's height is fixed by an assumed volume for each oxide, which the added thickness mostly repeats.", "note": "This is one small glass. Its step scatters from glass to glass by 0.6 to 1.2 V, depending on the layer, so only the mean of many is a prediction. A state's shares are as the DFT code divides it among the atoms, and another division would give other shares.", "zero_of_the_shifts": "The blank only adds HfO₂ to HfO₂, which should shift nothing, yet its vacuum step lies 0.26 ± 0.05 V from that of the stack with no layer, for an unknown cause. So the zero of these shifts is unsure by about that much, and those from the blank were mostly more negative than the measured ones.", "threshold_shift_of_all_cells_V": {"mean": -0.383, "standard_error": 0.068, "cells": 124, "mean_from_the_stack_with_no_layer": -0.123}, "r2SCAN": {"vacuum_step_hafnia_less_silica_eV": -1.138, "slab_gap_eV": 2.297, "highest_filled_state_shares": {"O": 0.93, "Si": 0.0, "Hf": 0.05, "Ta": 0.01, "V": 0.0}, "lowest_empty_state_shares": {"O": 0.28, "Si": 0.0, "Hf": 0.02, "Ta": 0.01, "V": 0.69}, "threshold_shift_V": -0.539, "largest_force_left_eV_per_angstrom": 0.1, "dopants": {"Ta": {"effective_coordination_number": 5.42, "oxygen_bond_angstrom": 1.973, "share_of_its_oxygens_on_Si": 0.0, "share_of_its_oxygens_on_Hf": 0.83}, "V": {"effective_coordination_number": 3.72, "oxygen_bond_angstrom": 1.708, "share_of_its_oxygens_on_Si": 0.36, "share_of_its_oxygens_on_Hf": 0.36}}, "Si_O_Si_bridges": 43, "oxygens_on_one_Si": 10, "O_O_bonds": 0}, "structure_from_the_learned_potentials": {"cell_angstrom": [10.5, 10.5, 30.0], "elements": "O O O O Si O O Si Si Si O O Si O O O O Si Si O O O O O Si Si O Si O O O O O Si Si Si O Si Si Si Si O O O O O O Si O O O O O O O O O O Si Si Si O O Si O O Si O O O Si O O O Hf O O Hf O O O Hf O O Hf O Hf Hf O O O O Hf Hf Hf O O O Hf Hf O O O O O O O Hf Hf Hf Hf O O Hf Hf O O O O Hf O O Hf Hf O Hf O Hf O O O Hf O O O O O O Hf O O O O O O O Ta Ta O O O O O O O V V O O V O O O O O O V V O V O O", "tags": "0100101111100111011011101001101010000000011100100110101000010000011011102121121212222122211211122112222222111111122211111211211212121212222212111111111111111111111111111111", "positions_angstrom": [[6.782, 2.084, 7.514], [9.253, 8.55, 10.572], [2.41, 1.189, 8.312], [6.141, 0.869, 5.275], [0.574, 6.374, 12.532], [6.708, 7.78, 6.543], [5.126, 7.533, 12.249], [10.325, 0.863, 11.539], [10.08, 5.333, 9.817], [6.23, 8.667, 11.875], [1.103, 7.206, 15.767], [4.824, 8.987, 5.395], [7.979, 6.825, 6.961], [5.017, 2.128, 11.984], [4.707, 5.968, 10.097], [0.638, 6.045, 10.875], [10.348, 5.186, 8.196], [2.361, 0.384, 9.739], [8.155, 7.658, 9.827], [9.706, 1.882, 7.917], [1.233, 0.928, 10.745], [7.647, 8.789, 12.676], [8.601, 6.088, 10.189], [5.014, 4.557, 7.711], [4.31, 0.658, 12.041], [10.426, 5.354, 6.581], [1.465, 5.712, 6.129], [2.395, 7.238, 14.723], [2.128, 9.33, 9.338], [2.702, 5.34, 8.407], [9.528, 3.968, 10.496], [10.083, 3.88, 6.024], [10.158, 2.039, 12.575], [9.359, 0.531, 8.751], [7.016, 2.098, 5.901], [4.957, 0.007, 6.003], [5.346, 5.989, 5.453], [6.513, 0.741, 8.371], [1.21, 9.049, 8.035], [5.143, 7.518, 6.063], [9.977, 2.309, 6.37], [6.707, 8.223, 10.32], [10.097, 10.017, 12.444], [1.847, 7.201, 13.174], [9.336, 6.486, 6.086], [7.905, 10.429, 8.39], [3.721, 0.428, 10.554], [2.366, 6.455, 7.28], [0.948, 1.643, 6.035], [5.46, 10.037, 12.21], [5.988, 1.257, 9.78], [7.331, 5.355, 7.15], [9.814, 7.366, 12.821], [8.602, 1.874, 5.561], [4.208, 3.44, 9.805], [1.222, 7.476, 7.825], [6.362, 3.542, 5.501], [3.753, 7.246, 6.926], [2.174, 0.802, 6.715], [5.216, 6.021, 11.659], [5.979, 4.816, 6.431], [10.334, 9.829, 8.31], [5.356, 10.391, 7.6], [4.13, 4.898, 9.028], [1.809, 9.721, 6.687], [4.379, 4.946, 12.528], [5.422, 2.599, 10.492], [3.577, 0.885, 5.895], [9.254, 0.894, 10.318], [6.808, 5.74, 11.796], [9.203, 8.711, 12.198], [8.545, 7.534, 8.281], [7.66, 5.488, 22.899], [0.707, 4.968, 19.302], [2.409, 6.607, 23.196], [3.774, 0.675, 15.681], [7.549, 0.48, 16.309], [9.411, 1.355, 23.197], [9.228, 9.223, 20.719], [7.658, 8.014, 22.707], [7.622, 1.425, 18.996], [4.159, 4.023, 24.296], [4.15, 2.767, 22.713], [5.909, 7.98, 24.658], [2.408, 1.358, 23.197], [5.905, 6.863, 21.111], [5.911, 6.606, 23.19], [4.158, 9.272, 24.294], [2.412, 5.173, 24.725], [2.452, 1.731, 20.996], [2.685, 4.704, 17.194], [0.656, 8.013, 22.709], [7.61, 7.898, 20.529], [2.399, 0.755, 19.124], [4.399, 3.066, 20.605], [5.912, 5.171, 24.719], [0.657, 2.764, 22.714], [4.349, 4.204, 18.856], [5.764, 0.218, 19.269], [5.91, 1.356, 23.195], [9.41, 2.728, 24.667], [2.406, 7.98, 24.665], [5.909, 10.42, 24.722], [2.41, 10.422, 24.723], [4.158, 0.241, 22.903], [7.658, 2.764, 22.711], [5.924, 1.488, 21.021], [0.531, 8.096, 20.596], [7.637, 2.892, 20.565], [0.838, 3.272, 20.67], [4.289, 8.065, 20.553], [7.715, 9.406, 18.561], [9.276, 1.558, 21.14], [0.659, 9.269, 24.294], [7.66, 9.268, 24.292], [9.41, 10.418, 24.724], [0.976, 9.909, 19.866], [1.259, 10.459, 14.922], [5.84, 5.234, 14.865], [7.696, 2.501, 17.059], [9.504, 6.7, 20.969], [7.66, 0.239, 22.905], [2.788, 5.492, 19.005], [10.087, 3.311, 14.037], [9.408, 7.977, 24.662], [9.622, 0.361, 19.608], [9.817, 0.092, 17.532], [7.661, 4.022, 24.292], [4.364, 1.736, 18.968], [9.408, 5.171, 24.721], [3.106, 0.697, 13.1], [0.66, 4.02, 24.298], [3.823, 9.926, 19.904], [5.908, 2.731, 24.663], [5.842, 2.854, 16.967], [0.66, 0.237, 22.904], [0.661, 5.486, 22.905], [2.408, 2.731, 24.669], [9.411, 6.605, 23.192], [4.151, 8.016, 22.709], [0.532, 1.891, 19.266], [4.158, 5.49, 22.904], [9.341, 4.117, 20.776], [3.91, 7.094, 18.901], [6.1, 4.04, 20.786], [5.146, 9.738, 17.468], [9.284, 5.346, 19.225], [3.86, 3.186, 17.203], [3.973, 3.326, 15.216], [7.922, 6.625, 19.02], [0.312, 5.036, 13.372], [9.695, 5.656, 17.118], [0.255, 7.525, 18.545], [3.39, 8.418, 15.23], [3.22, 5.884, 14.896], [4.426, 4.76, 14.339], [7.952, 4.443, 11.345], [8.877, 3.046, 15.582], [2.484, 9.772, 17.546], [2.3, 1.111, 14.644], [8.265, 3.859, 12.827], [2.454, 2.008, 17.472], [9.027, 8.234, 16.31], [2.329, 7.156, 20.964], [6.106, 9.245, 20.526], [6.767, 3.52, 10.507], [8.442, 9.768, 17.058], [3.749, 9.655, 16.493], [1.371, 2.566, 14.648], [10.304, 7.181, 16.918], [2.646, 4.258, 20.706], [8.247, 3.859, 18.574]]}, "structure_after_r2SCAN": {"cell_angstrom": [10.5, 10.5, 30.0], "elements": "O O O O Si O O Si Si Si O O Si O O O O Si Si O O O O O Si Si O Si O O O O O Si Si Si O Si Si Si Si O O O O O O Si O O O O O O O O O O Si Si Si O O Si O O Si O O O Si O O O Hf O O Hf O O O Hf O O Hf O Hf Hf O O O O Hf Hf Hf O O O Hf Hf O O O O O O O Hf Hf Hf Hf O O Hf Hf O O O O Hf O O Hf Hf O Hf O Hf O O O Hf O O O O O O Hf O O O O O O O Ta Ta O O O O O O O V V O O V O O O O O O V V O V O O", "tags": "0100101111100111011011101001101010000000011100100110101000010000011011102121121212222122211211122112222222111111122211111211211212121212222212111111111111111111111111111111", "positions_angstrom": [[6.782, 2.084, 7.514], [9.346, 8.538, 10.559], [2.41, 1.189, 8.312], [6.141, 0.869, 5.275], [0.744, 6.342, 12.414], [6.708, 7.78, 6.543], [5.194, 7.519, 12.203], [10.36, 0.845, 11.51], [10.129, 5.307, 9.802], [6.319, 8.649, 11.866], [1.448, 7.012, 15.534], [4.824, 8.987, 5.395], [7.979, 6.825, 6.961], [5.034, 2.109, 11.997], [4.779, 6.012, 10.01], [0.745, 6.011, 10.777], [10.348, 5.186, 8.196], [2.407, 0.364, 9.739], [8.229, 7.653, 9.835], [9.706, 1.882, 7.917], [1.258, 0.903, 10.714], [7.749, 8.687, 12.665], [8.686, 6.086, 10.198], [5.014, 4.557, 7.711], [4.366, 0.614, 12.08], [10.426, 5.354, 6.581], [1.465, 5.712, 6.129], [2.705, 6.951, 14.458], [2.156, 9.318, 9.319], [2.702, 5.34, 8.407], [9.576, 3.943, 10.469], [10.083, 3.88, 6.024], [10.21, 2.071, 12.48], [9.359, 0.531, 8.751], [7.016, 2.098, 5.901], [4.957, 0.007, 6.003], [5.346, 5.989, 5.453], [6.513, 0.741, 8.371], [1.21, 9.049, 8.035], [5.143, 7.518, 6.063], [9.977, 2.309, 6.37], [6.79, 8.236, 10.308], [10.131, 10.03, 12.454], [2.12, 7.076, 12.937], [9.336, 6.486, 6.086], [7.905, 10.429, 8.39], [3.743, 0.388, 10.594], [2.366, 6.455, 7.28], [0.948, 1.643, 6.035], [5.582, 10.039, 12.181], [5.979, 1.271, 9.77], [7.331, 5.355, 7.15], [10.037, 7.374, 12.774], [8.602, 1.874, 5.561], [4.224, 3.454, 9.822], [1.222, 7.476, 7.825], [6.362, 3.542, 5.501], [3.753, 7.246, 6.926], [2.174, 0.802, 6.715], [5.314, 6.03, 11.562], [5.979, 4.816, 6.431], [10.334, 9.829, 8.31], [5.356, 10.391, 7.6], [4.13, 4.898, 9.028], [1.809, 9.721, 6.687], [4.499, 4.859, 12.322], [5.44, 2.607, 10.513], [3.577, 0.885, 5.895], [9.26, 0.868, 10.318], [6.9, 5.781, 11.748], [9.313, 8.679, 12.186], [8.545, 7.534, 8.281], [8.032, 5.002, 22.536], [1.064, 4.503, 18.951], [2.78, 6.122, 22.833], [4.334, 0.189, 15.398], [7.925, 0.14, 15.978], [9.782, 0.87, 22.834], [9.624, 8.765, 20.435], [8.03, 7.529, 22.344], [7.923, 1.04, 18.654], [4.53, 3.538, 23.933], [4.522, 2.281, 22.35], [6.28, 7.494, 24.296], [2.78, 0.873, 22.834], [6.287, 6.418, 20.741], [6.282, 6.12, 22.828], [4.529, 8.787, 23.93], [2.783, 4.688, 24.362], [2.802, 1.246, 20.62], [2.995, 4.25, 16.933], [1.027, 7.528, 22.346], [7.987, 7.454, 20.174], [2.722, 0.262, 18.699], [4.718, 2.593, 20.268], [6.283, 4.686, 24.356], [1.028, 2.279, 22.351], [4.692, 3.788, 18.57], [6.089, -0.208, 18.914], [6.281, 0.87, 22.832], [9.781, 2.243, 24.304], [2.778, 7.495, 24.302], [6.28, 9.934, 24.359], [2.781, 9.936, 24.36], [4.53, -0.244, 22.54], [8.03, 2.278, 22.348], [6.238, 1.029, 20.657], [0.9, 7.646, 20.26], [7.991, 2.472, 20.225], [1.173, 2.777, 20.307], [4.674, 7.628, 20.185], [8.272, 9.084, 18.278], [9.678, 1.11, 20.751], [1.03, 8.784, 23.931], [8.031, 8.783, 23.929], [9.781, 9.933, 24.361], [1.328, 9.439, 19.478], [1.524, 10.32, 15.005], [5.92, 4.974, 14.657], [7.971, 2.129, 16.773], [9.88, 6.232, 20.614], [8.031, -0.246, 22.542], [3.141, 5.068, 18.741], [10.337, 3.281, 13.949], [9.78, 7.492, 24.299], [9.957, -0.134, 19.244], [10.246, -0.28, 17.147], [8.032, 3.536, 23.929], [4.614, 1.322, 18.534], [9.779, 4.686, 24.358], [3.218, 0.62, 13.182], [1.031, 3.535, 23.935], [4.19, 9.513, 19.574], [6.279, 2.246, 24.3], [6.136, 2.56, 16.617], [1.031, -0.248, 22.541], [1.032, 5.0, 22.542], [2.779, 2.245, 24.306], [9.782, 6.119, 22.829], [4.522, 7.53, 22.346], [0.924, 1.433, 18.854], [4.529, 5.004, 22.541], [9.704, 3.674, 20.436], [4.278, 6.661, 18.548], [6.43, 3.568, 20.479], [5.679, 9.244, 17.177], [9.664, 4.925, 18.881], [4.208, 2.781, 16.89], [4.196, 2.911, 14.911], [8.332, 6.238, 18.637], [0.5, 5.024, 13.279], [10.085, 5.245, 16.745], [0.562, 7.074, 18.245], [3.835, 8.006, 14.894], [3.292, 5.464, 14.632], [4.563, 4.422, 14.073], [8.024, 4.443, 11.343], [9.12, 2.854, 15.414], [2.981, 9.318, 17.212], [2.523, 1.021, 14.838], [8.383, 3.938, 12.832], [2.791, 1.478, 16.822], [9.327, 7.846, 15.981], [2.7, 6.665, 20.585], [6.491, 8.786, 20.099], [6.796, 3.505, 10.563], [8.851, 9.424, 16.694], [4.277, 9.218, 16.159], [1.521, 2.415, 14.563], [10.613, 6.811, 16.602], [2.97, 3.785, 20.408], [8.556, 3.474, 18.271]]}, "run_times": ["melt and quench of 2 cells with the learned potential PET-MAD, 64 runs (172 atoms): 4,335 to 5,712 s each on 4 vCPUs (AMD EPYC).", "r²SCAN relaxation, 128 runs (172 atoms): 114 to 1,247 s each on 16 vCPUs (AMD EPYC, Intel Xeon).", "HSE06 single point, 4 runs (172 atoms): 740 to 2,369 s each on 16 vCPUs (AMD EPYC, Intel Xeon)."]}